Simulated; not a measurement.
{"formula": "Ba2Sr(PO4)2", "space_group": "R-3m", "property": "orbital make-up of the electronic states", "method": {"name": "r²SCAN, with Löwdin's projections of the states", "program": "our DFT code", "known_error": "In our tests on 61 crystals, our DFT code and VASP agreed within 0.05 eV on a centre and 1 point on a share nine times in ten, but another choice of orbitals often changes a share by 10 to 60% of itself, and typically moves a centre by 0.1 eV, or by 0.3 for an early metal's d and 0.7 for a metal's p."}, "notes": ["Our DFT code projects the states on free atoms' orbitals, made orthogonal by Löwdin's method, and our own script averages over energy, so counts and shares are approximate.", "A shell's centre is the mean energy of the middle 80% of its filled states, over all its element's atoms, and its marks are the means around their 10% and 90% points. Its count includes its share of the bonds, so a formally empty shell has one too.", "What a shell has below the lowest energy that is counted, as in the 2s bands of N, O and F, is left out, so its count can be short.", "Energies are from the valence-band top, and states are counted down to −12 eV, or −17 for Ba 5p. A shell may have gaps between its marks, so its centre is a mean and needn't be a level. Weight in a distant band can pull a mark far out, and the centre too.", "The shares of the highest filled and the lowest empty state are means over any states that are degenerate with them. Those within 0.3 eV can differ, since a flatter band nearby can outweigh that state.", "The rest of the states lies in shells that aren't named, such as most elements' outer s, or in no orbital, as between the atoms. Most metals' empty p shells aren't projected on, so their neighbours' counts and shares take in part of that weight.", "The empty d shells of Ba and Sr are projected on for the shares, and not for the counts.", "The d shells of Ba and Sr are wide enough to take in part of the neighbours' states, so their weight in the filled states can be too high.", "These states are calculated without spin–orbit coupling, which would split Ba 5p.", "The remaining notes are on the crystal's structure and ground state.", "The gap in r²SCAN is typically 20 to 30% too narrow, by our tests."], "structure": {"cell": {"a": 5.547, "c": 20.773}, "sites": [["Ba", "6c", 0, 0, 0.2072], ["Sr", "3a", 0, 0, 0], ["P", "6c", 0, 0, 0.4035], ["O", "6c", 0, 0, 0.33], ["O", "18h", 0.1521, 0.8479, 0.5712]], "relaxed_in": "r²SCAN", "starting_structure": "a calculated one from the Materials Project"}, "values": {"filled_shells": {"Ba 5p": {"electrons_per_atom": 5.9, "centre_eV": -10.4, "lower_mark_eV": -10.9, "upper_mark_eV": -8.5}, "P 3p": {"electrons_per_atom": 1.0, "centre_eV": -4.52, "lower_mark_eV": -5.1, "upper_mark_eV": -3.2}, "O 2p": {"electrons_per_atom": 5.2, "centre_eV": -2.27, "lower_mark_eV": -5.4, "upper_mark_eV": -0.3}}, "shares_within_0.3_eV_of_the_valence_band_top_percent": {"O 2p": 97, "Ba 5d": 1, "Sr 4d": 1, "the rest": 1}, "shares_within_0.3_eV_of_the_conduction_band_bottom_percent": {"Ba 5d": 80, "O 2p": 4, "P 3p": 3, "Sr 4d": 1, "the rest": 12}, "shares_of_the_highest_filled_state_percent": {"O 2p": 98, "the rest": 1}, "shares_of_the_lowest_empty_state_percent": {"Ba 5d": 80, "P 3p": 4, "O 2p": 2, "Sr 4d": 2, "the rest": 13}}, "ground_state": {"method": "r²SCAN", "program": "our DFT code", "energy_above_hull_meV_per_atom": 9, "magnetic_order": "none"}, "notes_on_the_results": {"notes": ["The highest energy at which Ba 5p holds most of the states is −9.86 eV, and the next band begins 2.45 eV above that."]}, "run_times": {"this_property": ["Our DFT code, r²SCAN single point with density of states, 2 runs (13 atoms, 6×6×6 k-mesh, 12×12×12 k-mesh for the density of states): 14 to 17 s each on 16 vCPUs (AMD EPYC).", "Of these, the runs added for the analysis of the shells (methods run: r²SCAN) used 3.7 vCPU-minutes.", "Of these, the runs added for the analysis of the band edges (methods run: r²SCAN) used 4.5 vCPU-minutes.", "A calculation may also rest on runs that weren't added for it."]}}